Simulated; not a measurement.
{"formula": "Rh2PtZn8", "space_group": "Immm", "property": "relaxed structure and formation energy", "method": {"name": "r²SCAN", "program": "dft", "known_error": "On alloys and other crystals with few anions or none in our tests, it missed measured formation enthalpies by 0.05 eV per atom and volumes by 1.5% on average. Its competing phases and elements may have used any of our builds. Put on one zero, their energies agreed within 0.13 meV per atom in nine of ten, but about one magnetic run in fifty ended in another state."}, "notes": ["A learned potential took the relaxation's first steps, and DFT finished it. No distortion of lower symmetry was looked for, except any that an order of spins or orbitals brings, so the crystal may be unstable against one.", "The values with spin–orbit coupling rest on a further run, with no atom moved. All the others leave it out.", "The hull is built from a list of measured and predicted phases of these elements, in the same method. Most of those were relaxed by a learned potential and then loosely by DFT, which in a few left the potential's cell as it was.", "In our tests the cohesive energies of 22 transition metals missed by 0.4 eV per atom on average, and a compound carries its elements' errors in proportion.", "The states at the Fermi level are averaged over about 0.1 eV.", "A label such as Zn1 counts that element's sites, in the structure's order.", "The formation energy is relative to fcc Rh, fcc Pt and hcp Zn.", "Our list of phases has no other structure of this formula, so none was compared."], "structure": {"cell": {"a": 4.108, "b": 6.683, "c": 11.358}, "sites": [["Rh", "4i", 0, 0, 0.2935], ["Pt", "2a", 0, 0, 0], ["Zn", "4h", 0, 0.1879, 0.5], ["Zn", "4j", 0.5, 0, 0.1485], ["Zn", "8l", 0, 0.2957, 0.1473]], "relaxed_in": "r²SCAN", "before_relaxation": {"source": "a calculated one from the Alexandria database", "space_group": "Immm", "cell": {"a": 4.113, "b": 6.653, "c": 11.866}, "sites": [["Rh", "4i", 0, 0, 0.2972], ["Pt", "2a", 0, 0, 0], ["Zn", "4h", 0, 0.1912, 0.5], ["Zn", "4j", 0.5, 0, 0.1512], ["Zn", "8l", 0, 0.2916, 0.1466]]}}, "values": {"formation_energy_eV_per_atom": -0.36, "energy_above_hull_meV_per_atom": 62, "cohesive_energy_eV_per_atom": 2.94, "band_gap_eV": 0.0, "states_at_fermi_level_per_eV_per_atom": 0.29, "unenhanced_sommerfeld_coefficient_mJ_per_K2_per_mol_of_atoms": 0.69, "density_g_per_cm3": 9.84, "volume_Å3_per_atom": 14.17, "magnetic_order": "none", "formation_energy_with_spin_orbit_eV_per_atom": -0.354, "band_gap_with_spin_orbit_eV": 0.0, "states_at_fermi_level_with_spin_orbit_per_eV_per_atom": 0.3, "dimensions_of_bonding": 3, "is_polar": false, "nearest_neighbours_Å": {"Zn–Zn": 2.51, "Rh–Zn": 2.56, "Pt–Zn": 2.59}, "neighbours": {"Rh": "10 Zn at 2.56 to 2.66 Å", "Pt": "12 Zn (4 at 2.59, 4 at 2.66 and 4 at 2.93 Å)", "Zn1": "7 Zn (1 at 2.51, 4 at 2.65 and 2 at 2.68 Å), 2 Rh at 2.66 Å and 2 Pt at 2.93 Å", "Zn2": "2 Rh at 2.63 Å, 2 Pt at 2.66 Å and 8 Zn (2 at 2.68, 2 at 2.69 and 4 at 2.85 Å) [distorted cuboctahedron]", "Zn3": "3 Rh (2 at 2.56 and 1 at 2.58 Å), 1 Pt at 2.59 Å and 6 Zn at 2.65 to 2.85 Å"}, "shortest_distances_of_other_pairs_Å": {"Rh–Pt": 3.33}, "lowest_mixture_of_other_formulas": [{"formula": "Rh2Zn5", "space_group": "Pbam", "share_of_atoms": 0.636, "formation_energy_eV_per_atom": -0.411, "structure_is_by_analogy": true}, {"formula": "PtZn3", "space_group": "I4/mmm", "share_of_atoms": 0.364, "formation_energy_eV_per_atom": -0.441, "structure_is_from": "the Materials Project"}], "energy_above_that_mixture_meV_per_atom": 62}, "notes_on_the_results": {"notes": ["No lower state came from starting with parallel or opposed spins."]}, "run_times": {"relaxation_and_ground_state": ["The learned potential PET-MAD, first guess at the structure, which DFT may not use (11 atoms): 11 s on 4 vCPUs (Intel Xeon).", "r²SCAN single point, 8 runs (11 atoms): from 10 s (288 k-points, light settings) to 22 s (240 k-points, spin-polarised, light settings) on 4 vCPUs (AMD EPYC), summing to 1.9 min.", "r²SCAN single point, 5 runs: from 10 s (11 atoms, 648 k-points) to 23 s (22 atoms, 144 k-points, spin-polarised, light settings) on 16 vCPUs (AMD EPYC), summing to 90 s.", "r²SCAN relaxation, 2 runs (11 atoms, 6 steps): 7 s (240 k-points) and 17 s (648 k-points) on 16 vCPUs (AMD EPYC).", "r²SCAN single point with band energies (11 atoms, 300 k-points, bands at 233 k-points): 15 s on 16 vCPUs (AMD EPYC).", "r²SCAN single point with density of states (11 atoms, 135 k-points, 1,080-point k-mesh for the density of states): 10 s on 16 vCPUs (AMD EPYC).", "r²SCAN+SOC single point with density of states (11 atoms, 135 k-points, 1,080-point k-mesh for the density of states): 29 s on 16 vCPUs (AMD EPYC).", "Together these used 53 vCPU-minutes."]}}